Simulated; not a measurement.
{"formula": "InAl3Sb4", "space_group": "P-43m", "property": "point defect", "of": {"defect": "In on Al's site"}, "method": {"name": "HSE06 supercell at one k-point, with the atoms held where r²SCAN+rVV10 left them after a search in PBEsol, and corrected for its size", "program": "VASP 6.6.1, with our DFT code for the band gap and the permittivities, and pydefect 0.10.1 for the correction", "known_error": "This sort of defect wasn't checked systematically, but donors' levels deeper than 0.1 eV were 0.3 eV from measured ones on average, and anion vacancies' 0.5 eV."}, "notes": ["Charges from +2 to −2 were calculated, in a supercell of 48 atoms whose images lie 10.8 Å apart. There, at one mean-value k-point, away from Γ, VASP relaxed eleven defect structures with PBEsol, and then, with r²SCAN+rVV10, the best at each charge that the defect held. A relaxation stops, often at its first step in the second functional, once it is predicted to gain under 4 meV more in the first or 8 meV in the second, and that gain is counted. One that runs out of steps may have up to 50 meV left. The size correction (after Kumagai and Oba) uses a static permittivity of 12.5.", "An electron that might trap itself beside it wasn't sought. Only the nearest neighbours are listed, so longer bonds may be left out.", "The remaining notes are on the crystal's structure and ground state.", "Without spin–orbit coupling, a narrow gap in r²SCAN+rVV10 of a compound of Sb, Te, Hg or Tl can be too wide as well as too narrow.", "With spin–orbit coupling a gap in r²SCAN+rVV10 is usually too narrow, so it needn't be nearer the real one than the gap without."], "values": {"host_band_gap_eV": 1.51, "stable_charges": [0], "transition_levels": []}, "structure": {"cell": {"a": 6.245}, "sites": [["In", "1a", 0, 0, 0], ["Al", "3c", 0, 0.5, 0.5], ["Sb", "4e", 0.2582, 0.2582, 0.2582]], "relaxed_in": "r²SCAN+rVV10", "starting_structure": "an ordered model of a disordered alloy, made by putting other elements into a structure from the Materials Project or the Crystallography Open Database and relaxing it with the learned potential PET-OMat"}, "ground_state": {"method": "r²SCAN+rVV10", "program": "our DFT code", "energy_above_hull_meV_per_atom": 6, "magnetic_order": "none"}, "notes_on_the_results": {"notes": ["VASP then ran HSE06 on one of the defect's structures and on the perfect cell, with the atoms held. Those are the states that were stable in r²SCAN or might become so, and the hybrid hasn't tested any other charge. The valence-band top is the perfect cell's highest level, moved by r²SCAN's step from its k-point to the true top, and the gap of 1.5 eV is HSE06's by our DFT code. These values leave out spin–orbit coupling, which narrows the ground state's gap by 0.21 eV.", "The defect is neutral at every Fermi level, with no level found in the gap. No positive state was found to be stable in the gap. No negative state was found to be stable in the gap.", "Counting from the valence-band top, the study from r²SCAN+rVV10's energies, in the same gap, has no level in the gap.", "At a charge of 0, it has 4 Sb at 2.80 Å, where Al had 4 Sb at 2.68 Å."]}, "run_times": {"this_property": ["Our DFT code, r²SCAN single point, 2 runs (8 atoms): 6 s (54 k-points) and 9 s (256 k-points) on 4 vCPUs (AMD EPYC).", "Our DFT code, r²SCAN single point with band energies, 3 runs (8 atoms): from 7 s (54 k-points, bands at 19 k-points) to 7 s (5×5×5 k-mesh, bands at 4 k-points) on 4 vCPUs (AMD EPYC), summing to 21 s.", "Our DFT code, HSE06 single point (8 atoms, 54 k-points): 21 s on 16 vCPUs (AMD EPYC).", "Our DFT code, r²SCAN DFPT Γ-point phonons, permittivity and Born charges with their ground state (8 atoms, 5×5×5 k-mesh, 7×7×7 k-mesh for the density and further k-points of its own for the field's response): 38 s on 16 vCPUs (AMD EPYC).", "pydefect, finite-size charge corrections, 10 runs: 2 to 3 s each on 4 vCPUs (AMD EPYC), summing to 21 s.", "Its runs, timed or not, include those on the perfect crystal, and the semilocal search for the defect's structures."]}}